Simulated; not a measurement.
{"formula": "YOF", "space_group": "R-3m", "property": "point defect", "of": {"defect": "Zr on Y's site"}, "method": {"name": "HSE06 supercell at one k-point, with the atoms relaxed from where r²SCAN left them after a search in PBEsol, and corrected for its size, with r²SCAN's changes of energy in a larger supercell of 132 atoms", "program": "VASP 6.6.1, with our DFT code for the band gap and the permittivities, and pydefect 0.10.1 for the correction", "known_error": "Twenty donors' levels were 0.13 eV from measured ones on average, but the eight deeper than 0.1 eV were 0.3 off and the worst 1.2; those tests had no larger supercell and no relaxation in the hybrid."}, "notes": ["Charges from +1 to −3 were calculated, in a supercell of 66 atoms whose images lie 10.0 Å apart. There, at one mean-value k-point, away from Γ, VASP relaxed 23 defect structures with PBEsol, and then, with r²SCAN, the best at each charge that the defect held. A relaxation stops, often at its first step in the second functional, once it is predicted to gain under 4 meV more in the first or 8 meV in the second, and that gain is counted. One that runs out of steps may have up to 50 meV left. The size correction (after Kumagai and Oba) uses a static permittivity of 11.7 to 12.5 by axis.", "Only the nearest neighbours are listed, so longer bonds may be left out.", "The remaining notes are on the crystal's structure and ground state.", "The gap in r²SCAN is typically 20 to 30% too narrow, by our tests."], "values": {"host_band_gap_eV": 6.64, "stable_charges": [1, 0, -1, -2, -3], "transition_levels": [{"charges": "+1/0", "above_valence_band_eV": 5.56, "below_conduction_band_eV": 1.08}, {"charges": "0/-1", "above_valence_band_eV": 6.0, "below_conduction_band_eV": 0.64}, {"charges": "-1/-2", "above_valence_band_eV": 6.38, "below_conduction_band_eV": 0.26}, {"charges": "-2/-3", "above_valence_band_eV": 6.62, "below_conduction_band_eV": 0.02}], "capture_of_a_carrier": {"charge_before": 0, "captures": "hole", "zero_phonon_line_eV": 5.56, "relaxation_energy_eV": 1.35, "mean_phonon_energy_meV": 66, "huang_rhys_factor": 20.5, "classical_barrier_to_nonradiative_capture_eV": 3.3, "emission_peak_if_radiative_eV": 4.21, "emission_width_at_300_K_eV": 0.76}}, "structure": {"cell": {"a": 3.797, "c": 18.905}, "sites": [["Y", "6c", 0, 0, 0.2415], ["O", "6c", 0, 0, 0.1213], ["F", "6c", 0, 0, 0.3696]], "relaxed_in": "r²SCAN", "starting_structure": "a measured one from the Crystallography Open Database"}, "ground_state": {"method": "r²SCAN", "program": "our DFT code", "energy_above_hull_meV_per_atom": 0, "magnetic_order": "none"}, "notes_on_the_results": {"notes": ["VASP then relaxed the perfect cell and five of the defect's structures in HSE06, on the same lattice. The perfect cell's atoms moved by up to 0.01 Å, which gained 0.02 eV, and the defect's structures were given the same moves beforehand. The valence-band top is the perfect cell's highest level, moved by r²SCAN's step from its k-point to the true top, and the gap of 6.6 eV is HSE06's by our DFT code.", "With r²SCAN, VASP also relaxed the states that are stable or nearly so in a larger supercell, of 132 atoms whose images lie 12.8 Å apart, and corrected them likewise. That changed their energies by 0.00 eV at +1, 0.00 eV at 0, +0.05 eV at −1, +0.09 eV at −2 and +0.19 eV at −3. HSE06 wasn't run in that cell, and its energies at those charges are given the same changes.", "As the Fermi level rises through the gap, the defect's charge goes from +1 to 0, then −1, then −2, then −3. (+1/0) lies 5.56 eV above the valence-band top and 1.08 eV below the conduction-band bottom. (0/−1) lies 6.00 eV above the valence-band top and 0.64 eV below the conduction-band bottom. (−1/−2) lies 6.38 eV above the valence-band top and 0.26 eV below the conduction-band bottom. (−2/−3) lies 6.62 eV above the valence-band top and 0.02 eV below the conduction-band bottom.", "Counting from the valence-band top, the study from r²SCAN's energies, in the same gap, has (+1/0) at 5.52 eV; (0/−1) at 5.92 eV; (−1/−2) at 6.32 eV; (−2/−3) at 6.56 eV.", "At a charge of +1, it has 4 O at 2.06 to 2.09 Å and 4 F at 2.43 to 2.48 Å, where Y had 4 O at 2.26 Å and 4 F at 2.43 Å. At a charge of 0, with one unpaired electron and 83% of the atoms' spin on one Zr, it has 4 O at 2.15 to 2.24 Å and 4 F at 2.37 to 2.58 Å, where Y had 4 O at 2.26 Å and 4 F at 2.43 Å. At a charge of −1, it has 4 O at 2.09 to 2.31 Å and 2 F at 2.31 to 2.58 Å, where Y had 4 O at 2.26 Å and 4 F at 2.43 Å, and lies 0.3 Å off the site. At a charge of −2, with one unpaired electron and 74% of the atoms' spin on one Zr, it has 4 O at 2.19 to 2.30 Å and 2 F at 2.40 to 2.56 Å, where Y had 4 O at 2.26 Å and 4 F at 2.43 Å, and lies 0.3 Å off the site. At a charge of −3, it has 4 O at 2.14 to 2.28 Å and 2 F at 2.51 Å, where Y had 4 O at 2.26 Å and 4 F at 2.43 Å, and lies 0.4 Å off the site.", "The defect's own relaxation in HSE06 gained 0.00 eV at +1, 0.02 eV at 0, 0.01 eV at −1, 0.03 eV at −2 and 0.02 eV at −3.", "At a charge of 0 the defect can capture a hole from the valence-band top, which frees 5.56 eV. The atoms then move, by 1.8 amu^½ Å in mass-weighted distance, and give 1.35 eV to phonons, so the emission peaks at 4.21 eV. Of that relaxation, 0.49 eV is the correction for the cell's size, mostly for the ions' polarisation beyond it. The motion and its forces are only those within the cell. By the forces that set off that motion, the phonons' mean energy is 66 meV, and so the Huang–Rhys factor is 20. That makes the band 0.70 eV wide at half its height in the cold, and 0.76 eV at 300 K. The two states' parabolas cross 3.3 eV up, which is the classical barrier to capture without light. Any error in HSE06's gap passes into these energies. Stiff modes rule the phonons' mean energy, so the Huang–Rhys factor is a lower bound. In our one test, HSE06 put the emission of C in GaN 0.6 eV too low.", "Where Zr has a partly filled d or f shell, its levels are less sure, since its starting structures and spins are r²SCAN's, and a hybrid too can misplace such a shell. That near the conduction-band bottom, and at so high a charge, (−1/−2) and (−2/−3) may not lie in the gap at all, given the error of the correction for the cell's size.", "In the study in r²SCAN, the last electron at a charge of −1, −2 and −3 is bound hardly more deeply, if at all, than one that traps itself in the perfect crystal, which gains perhaps 0.66 eV with its self-interaction avoided. So it may belong or pass to the host, and those charges may not be stable. HSE06 often makes so wide a gap too narrow, by a few tenths of an eV or, in the widest, by over 2 eV, so levels may lie further from one edge or both than is given, and one just inside the true gap may be missed."]}, "run_times": {"this_property": ["Our DFT code, r²SCAN single point (6 atoms, 108 k-points): 3 s on 4 vCPUs (AMD EPYC).", "Our DFT code, HSE06 single point with band energies (6 atoms, 64 k-points, bands at 4 k-points): 24 s on 16 vCPUs (Intel Xeon).", "Our DFT code, r²SCAN single point with band energies (6 atoms, 256 k-points, bands at 4 k-points): 3 s on 4 vCPUs (AMD EPYC).", "Our DFT code, r²SCAN DFPT Γ-point phonons, permittivity and Born charges with their ground state (6 atoms, 108 k-points, 108-point k-mesh for the density and further k-points of its own for the field's response): 9 s on 4 vCPUs (AMD EPYC).", "pydefect, finite-size charge corrections, 34 runs: 2 to 3 s each on 4 vCPUs, summing to 71 s.", "Its runs, timed or not, include those on the perfect crystal, and the semilocal search for the defect's structures."]}}